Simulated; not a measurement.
{"formula": "CoNiZnGe", "space_group": "F-43m", "property": "Bader charges", "method": {"name": "r²SCAN, with Bader's analysis of the density", "program": "our DFT code", "known_error": "In our tests on over 100 crystals, our DFT code's and VASP's mean charges of an element differed by 0.01 e in the median, and by about 0.3 e at most, in perchlorates, where our DFT code's match a calculation with all the electrons."}, "notes": ["A Bader charge is not an oxidation state: in a salt it's usually smaller, and in an alloy it also counts how the atoms share the space.", "Our own script averages the atoms' charges, and gives any maximum of the density on a bond between two like atoms of a non-metal or metalloid to those atoms.", "Electrons between the atoms, as in an electride, count as an atom's unless the density has a maximum there.", "The remaining notes are on the crystal's structure and ground state.", "r²SCAN puts the magnetic metals Cr, Fe and Co too low in energy beside many of their compounds, so one that has been made can seem unstable, most of all where that element is among its competing phases.", "r²SCAN can give a metal moments that are too large, or that the real one lacks, and can choose the wrong order."], "values": {"mean_charges_e": {"Co": -0.05, "Ni": -0.24, "Zn": 0.35, "Ge": -0.06}, "mean_basin_volumes_Å3": {"Co": 11.4, "Ni": 11.6, "Zn": 10.5, "Ge": 13.8}}, "structure": {"cell": {"a": 5.742}, "sites": [["Co", "4a", 0, 0, 0], ["Ni", "4b", 0.5, 0.5, 0.5], ["Zn", "4c", 0.25, 0.25, 0.25], ["Ge", "4d", 0.75, 0.75, 0.75]], "relaxed_in": "r²SCAN", "starting_structure": "a calculated one from the Alexandria database"}, "ground_state": {"method": "r²SCAN", "program": "our DFT code", "energy_above_hull_meV_per_atom": 51, "magnetic_order": "ferromagnetic"}, "notes_on_the_results": {"notes": ["The remaining notes are on the crystal's structure and ground state.", "The crystal's relaxation began in space group I-4m2 with 4 atoms in the primitive cell, and ended within 0.03 Å of the higher symmetry of space group F-43m."]}, "run_times": {"this_property": ["Our DFT code, r²SCAN single point with Bader charges (4 atoms, 16×16×16 k-mesh, spin-polarised): 55 s on 4 vCPUs (AMD EPYC)."]}}